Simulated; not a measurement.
{"formula": "MgSe", "space_group": "F-43m", "property": "point defect", "of": {"defect": "Co on Mg's site"}, "method": {"name": "r²SCAN+rVV10 supercell at one k-point, searched from several starting structures in PBEsol, corrected for its size, and set against HSE06's band edges", "program": "VASP 6.6.1, with our DFT code for the band edges and the permittivity, and pydefect 0.10.1 for the correction", "known_error": "Twenty-nine levels of Ti to Cu, nearly all in tetrahedral semiconductors, were 0.2 eV from measured ones on average, but both in gaps of over 3.5 eV were 0.8 too high; formation energies were 0.5 eV off for Schottky and Frenkel pairs, nearly all in halides, and a like calculation of neutral oxygen vacancies was 0.8 eV off."}, "notes": ["Charges from +3 to −3 were calculated, in a supercell of 54 atoms whose images lie 12.6 Å apart. There, at one mean-value k-point, away from Γ, VASP relaxed 36 defect structures with PBEsol, and then, with r²SCAN+rVV10, the best at each charge that the defect held. A relaxation stops, often at its first step in the second functional, once it is predicted to gain under 4 meV more in the first or 8 meV in the second, and that gain is counted. One that runs out of steps may have up to 50 meV left. The size correction (after Kumagai and Oba) uses a static permittivity of 6.6.", "The remaining notes are on the crystal's structure and ground state.", "The gap in r²SCAN+rVV10 is typically 20 to 30% too narrow, by our tests."], "caution": "Some of these results are doubtful; see the notes after them.", "values": {"host_band_gap_eV": 3.67, "stable_charges": [1, 0, -1], "further_charges_may_be_stable": true, "transition_levels": [{"charges": "+1/0", "above_valence_band_eV": 0.47, "below_conduction_band_eV": 3.2}, {"charges": "0/-1", "above_valence_band_eV": 3.21, "below_conduction_band_eV": 0.45}], "formation_energy_with_fermi_level_at_valence_band_top_eV": {"+2": 0.17, "+1": -0.13, "0": 0.34, "-1": 3.56}, "formation_energy_with_fermi_level_in_mid_gap_eV": 0.34, "growth_for_these_energies": {"favours_the_defect": "most", "chemical_potentials_from_elements_at_0_K_eV": {"Co": 0.0, "Mg": -2.29}, "in_equilibrium_with": ["elemental Co", "solid Co₃Se₄ from the Materials Project"]}, "unpaired_electrons": {"+1": 4, "0": 3, "-1": 2}, "capture_of_a_carrier": {"charge_before": 1, "captures": "electron", "zero_phonon_line_eV": 3.2, "relaxation_energy_eV": 0.35, "mean_phonon_energy_meV": 34, "huang_rhys_factor": 10.2, "classical_barrier_to_nonradiative_capture_eV": 5.87, "emission_peak_if_radiative_eV": 2.85, "emission_width_at_300_K_eV": 0.34}}, "structure": {"cell": {"a": 5.928}, "sites": [["Mg", "4a", 0, 0, 0], ["Se", "4c", 0.25, 0.25, 0.25]], "relaxed_in": "r²SCAN+rVV10", "starting_structure": "a calculated one from the Open Quantum Materials Database"}, "ground_state": {"method": "r²SCAN+rVV10", "program": "our DFT code", "energy_above_hull_meV_per_atom": 24, "magnetic_order": "none"}, "notes_on_the_results": {"notes": ["Aligned by the mean electrostatic potential, HSE06's valence-band top lies 0.34 eV below r²SCAN+rVV10's, and its conduction-band bottom 0.03 eV above r²SCAN+rVV10's, whose gap is 3.30 eV with the supercell's settings. Unless it is said below, a deep level stays put while those edges move, so its depth changes by that edge's shift.", "At a charge of +1, with four unpaired electrons and 78% of the atoms' spin on one Co, it has 4 Se at 2.40 Å, where Mg had 4 Se at 2.57 Å. At a charge of 0, with three unpaired electrons and 92% of the atoms' spin on one Co, it has 4 Se at 2.46 Å, where Mg had 4 Se at 2.57 Å. At a charge of −1, with two unpaired electrons and 98% of the atoms' spin on one Co, it has 4 Se at 2.45 to 2.50 Å, where Mg had 4 Se at 2.57 Å.", "At a charge of +1 the defect can capture an electron from the conduction-band bottom, which frees 3.20 eV. The atoms then move, by 1.5 amu^½ Å in mass-weighted distance, and give 0.35 eV to phonons, so the emission peaks at 2.85 eV. Of that relaxation, 0.14 eV is the correction for the cell's size, mostly for the ions' polarisation beyond it. The motion and its forces are only those within the cell. By the forces that set off that motion, the phonons' mean energy is 34 meV, and so the Huang–Rhys factor is 10. That makes the band 0.26 eV wide at half its height in the cold, and 0.34 eV at 300 K. The two states' parabolas cross 5.9 eV up, which is the classical barrier to capture without light. Any error in HSE06's gap passes into these energies. Stiff modes rule the phonons' mean energy, so the Huang–Rhys factor is a lower bound. This isn't the light of a transition within Co's own d or f shells, which wasn't calculated. In our tests in GaN, this method's emission peaks were 0.15 to 0.9 eV too low.", "Where Co has a partly filled d or f shell, its levels are less sure, since r²SCAN misplaces such a shell. At a charge of +3 a state with four unpaired electrons lay lowest in PBEsol, but had some of its charge in a band. So the one that was kept, with no unpaired electrons, may be an excited state, and that charge more stable than it seems.", "With the Fermi level at the valence-band top, the formation energy is 1.25 eV at a charge of +3 and 14.52 eV at −3. By these runs those charges are never stable, and in a larger cell the defect may not keep them.", "With the Fermi level less than 0.13 eV above the valence-band top, or less than 0.11 eV below the conduction-band bottom, its energy is below zero, so it would form until it had pushed the Fermi level back.", "Only the nearest neighbours are listed, so longer bonds may be left out. HSE06 often makes so wide a gap too narrow, by a few tenths of an eV or, in the widest, by over 2 eV, so levels may lie further from one edge or both than is given, and one just inside the true gap may be missed. The edges' error also passes into the formation energies of charged states, and of those with a shallow or localised carrier.", "The remaining notes are on the crystal's structure and ground state.", "The crystal lies 24 meV per atom above another structure of this formula, a measured one (COD 9008673) in space group Fm-3m."]}, "run_times": {"this_property": ["Our DFT code, r²SCAN single point, 2 runs (2 atoms): 3 s (9×9×9 k-mesh) and 4 s (6×6×6 k-mesh) on 4 vCPUs (AMD EPYC).", "Our DFT code, r²SCAN single point with band energies, 2 runs (2 atoms, 6×6×6 k-mesh): 3 s (bands at 45 k-points) and 5 s (bands at 2 k-points) on 4 vCPUs (AMD EPYC).", "Our DFT code, HSE06 single point with band energies (2 atoms, 5×5×5 k-mesh, bands at 2 k-points): 7 s on 16 vCPUs (AMD EPYC).", "Our DFT code, r²SCAN single point with band energies (2 atoms, 7×7×7 k-mesh, bands at 4 k-points): 3 s on 4 vCPUs (Intel Xeon 6975P-C).", "Our DFT code, r²SCAN DFPT Γ-point phonons, permittivity and Born charges with their ground state (2 atoms, 6×6×6 k-mesh, further k-points of its own for the field's response): 8 s on 4 vCPUs (Intel Xeon Platinum 8488C).", "pydefect, finite-size charge corrections, 42 runs: 2 to 5 s each on 4 vCPUs (AMD EPYC), summing to 2.0 min.", "Its runs, timed or not, include those on the perfect crystal, and any on an element, but not those behind its hull of competing phases."]}}